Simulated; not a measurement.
{"title": "A matched pair for the selective deposition of Ru: Ru(tmm)(CO)₃, with no inhibitor, on oxidised Mo and on SiO₂", "precursor": "Ru(tmm)(CO)₃ [tricarbonyl(trimethylenemethane)ruthenium]", "co-reactant": "H₂ [hydrogen]", "series": ["Selective deposition: Ru(tmm)(CO)₃ [tricarbonyl(trimethylenemethane)ruthenium], with no inhibitor, on two surfaces. The first is each member in turn, and the second is amorphous SiO₂ with 4.1 OH per nm²", "Selective deposition: each precursor, with no inhibitor, on two surfaces. The first is amorphous MoO₃ with 4.1 OH per nm² (a model of molybdenum's native oxide), and the second is amorphous SiO₂ with 4.1 OH per nm²"], "method": "Plane-wave PAW DFT, on periodic slabs. Learned potentials quenched any glass and proposed the poses and paths, and r²SCAN+rVV10 refined the lowest, so it gives the structures, bond lengths and charges. The other functionals' energies are single points on those structures, with hybrids only where the slab has a gap. A lower pose or path may exist, and only a few sorts of first reaction were searched.", "known_errors": "Such calculations failed our test of whether they predict a measured selectivity. A kinetic rule, which we fixed beforehand, turned their energies into a call of growth on one surface, on the other, or with no selectivity. It was right for 22 of 50 published cases (44%), where always saying “no selectivity” is right for 25. Of the 25 selective cases it got 6 and had 3 backwards, and it called 9 of the other 25 selective. Where all the functionals agreed it was right for 19 of 38. On 24 further cases it got 11, as does that same guess. This tests the slabs, the energies and that rule together, and says nothing of any one energy's accuracy. The simpler comparisons of rates that are given here weren't tested themselves, and neither they nor the methods' agreement should be read as a forecast of whether or where a film grows. Each surface is one small, ideal patch, which is taken to stay as it is. A rate is that of the most reactive site that was found, however scarce, so a face with few such sites can seem as reactive as one with many. Steps, grain boundaries, dirt, later reactions, the precursor's decomposition in the gas and the growth of nuclei are left out, so a ratio of first steps' rates isn't a film's selectivity. This method's transition states missed our check against measurements: r²SCAN+rVV10 put 18 of 19, mostly of small molecules on silicon and metals, lower against the gas than experiments do, and was off by 0.38 eV on average (76% of their mean size, or 3.7 decades in a rate at 250 °C), and rev-vdW-DF2 by 0.30 eV (59%). A second check judged r²SCAN+rVV10's mean errors by pass marks that we fixed beforehand. Its measurements are mostly of small molecules, and its desorptions mostly of weakly bound ones, near 200 K. The 55 free-energy barriers to desorption from metals were 22% off, mostly too high, which passes, but is no better than guessing one value for all (rev-vdW-DF2 was 30% off, mostly too low, and misses). Without Au and Ag r²SCAN+rVV10's error is 32%, which would miss. The 31 on bare oxides and graphite were 18% off, which passes (rev-vdW-DF2 was 29% off, and misses). The 20 prefactors of desorption were 1.5 decades off, mostly too high, which only just passes, but is no better than guessing one value for all. The 16 free-energy barriers to a first reaction on metals were 26% off, mostly too low, which misses (rev-vdW-DF2 was 26% off, mostly too low, and misses). The 14 free-energy barriers to a layer's decomposition on metals were 51% off, mostly too high, which misses, and is no better than guessing one value for all (rev-vdW-DF2 was 50% off, and misses). The worst was four times too high, in a perfect layer that left its fragments no free site, and 3 more layers gave no value. The 10 chances that a precursor reacts at a collision were 4.2 decades off, too high in 8, which misses, and is no better than guessing one value for all (rev-vdW-DF2 was 4.0 decades off, too high in 8, and misses). About half of those references are our estimates from the dose that saturates a face, whereas the calculation is for its best site. The 12 chances that H₂ or CH₄ reacts at a collision with a metal were 1.6 decades off, too high in 12, which passes (rev-vdW-DF2 was 1.0 decades off, too high in 10, and passes). The 43 full layers' densities were 27% off, which misses. On metals the outcome was right for 42 of 43 molecules that react on heating, and 18 of 27 that leave whole, which misses. Another 5 of its slowest cases hadn't ended. No rate was checked for a precursor of Mo, Ru or Hf, on a native oxide, or for any precursor on a layer. The SiO₂ slab isn't in its lowest form. The values here count from the slab as it was prepared, unless they say otherwise.", "definitions": "Energies are electronic ones, in eV, with no zero-point term. A binding energy, a top and a reaction energy count from the surface and the molecule apart, and are negative where they lie lower. A reaction's top is its highest saddle, or what stands in for one, and its products may lie higher still. Its barrier is that top above the whole molecule's bound state, as it's given. No barrier was searched between that state and the gas or a path's start, so the desorption barrier is taken as the binding's size. A reaction's values are those of the site where its path was followed, and its product may lie lower at another. A table of the fastest reaction's rates takes each method's own fastest at each temperature. A star marks what is bound to the surface, and ·H a molecule or ligand that has taken up a hydrogen.", "rates": {"about": "Rates are by transition-state theory, from each named method's energies on r²SCAN+rVV10's structures, with a value for each temperature. The spread is the range of the methods' logarithms. rev-vdW-DF2 and optB88-vdW are close kin, so their agreement shows little. Gases are ideal, with their translation, rigid rotation, symmetry number and spin. Calculated vibrations are r²SCAN+rVV10's harmonic ones, of the whole molecule and of the surface's light atoms that it engages. A small imaginary one counts as real, and any under 50 cm⁻¹ is raised to that. Estimated vibrations come from a rule of ours, which turns a gas's rigid motions into soft vibrations and is fitted to calculated ones, so their prefactors are only typical ones. On 919 calculated states, most of them outside that fit, it misses the free energy's thermal part by 12% on average (about 13-fold in a rate at 280 °C), and by far more with bulky ligands, so it's shifted to match a like calculated state where there is one. Where H₂ meets a precursor's fragment, the estimate for a top or an added product is instead the median of the like calculated ones, which misses those by 7% on average. Every site is taken to cover 0.2 nm², to match the calculated one, to ignore its neighbours and to trap each molecule that strikes it while it's empty. Desorption follows from that by detailed balance. “At once” marks a constant over kT/h, about 10¹³ s⁻¹, where this theory fails and no spread is given. A reaction's rate is how fast an unreacted site is converted for good, if that were its only reaction. A product can fall back until its by-product leaves, or until a further step uses it up, which is assumed to take a second. Only the time that a site spends unreacted is counted, so a rate can exceed that step's. The rate includes the wait for a molecule, so it can't exceed the collisions, and methods that all reach that limit may still differ on the barrier. Tunnelling, other conformers and a weakly bound molecule's free gliding are left out, so the spread isn't the whole error. These are single steps on an ideal face, and not rates of growth.", "celsius": [150, 250, 350], "pressures_Pa": {"precursor": 10, "co-reactant": 100}}, "surfaces": {"oxidised Mo": {"is": "amorphous MoO₃ with 4.1 OH per nm² (a model of molybdenum's native oxide)", "note": "This is one patch of 1.5 nm² of one glass, whose sites differ from each other and from other patches'. It has a hollow about 5 Å deep. All of its Mo is Mo(VI), where a real native oxide has lower oxides and the metal beneath it, which can take or give electrons.", "slab's_band_edges_from_the_vacuum_eV": {"r²SCAN+rVV10": {"highest_filled": -8.36, "lowest_empty": -6.07}, "HSE06-D3(BJ)": {"highest_filled": -9.15, "lowest_empty": -5.84}}}, "SiO₂": {"is": "amorphous SiO₂ with 4.1 OH per nm²", "note": "This is one patch of 1.5 nm² of one glass, whose sites differ from each other and from other patches'. It has strained small rings, and hollows about 5 Å deep.", "its_form_here": "These are the values of another form of the surface, 0.02 eV below the prepared one in r²SCAN+rVV10, to which it relaxed once a molecule was taken off.", "slab's_band_edges_from_the_vacuum_eV": {"r²SCAN+rVV10": {"highest_filled": -7.92, "lowest_empty": -1.73}, "HSE06-D3(BJ)": {"highest_filled": -8.86, "lowest_empty": -1.55}}}}, "precursor_on_the_clean_surfaces": {"oxidised Mo": {"cell": "1.46 nm², 105 atoms before the gas, 1×1 k-points and 540 eV", "doubts": ["Some of these results are doubtful; see the notes after them."], "whole_molecule": {"held_by": "1 hydrogen bond between its O and the face's H", "shortest_distances_Å": {"its O to the face's H": 2.04}, "bader_charge_of_the_bound_molecule_e": 0.03, "binding_energy_eV": {"r²SCAN+rVV10": -0.77, "rev-vdW-DF2": -0.65, "optB88-vdW": -0.91, "HSE06-D3(BJ)": -0.72, "spread": "0.26 eV (34%)"}, "vibrations": "calculated", "desorption": {"log10_prefactor_per_second_at_250_C": 17.3, "log10_rate_constant_per_second": {"r²SCAN+rVV10": [10.9, 11.9], "rev-vdW-DF2": [10.8, 12.0, 12.9], "optB88-vdW": [7.7, 9.6, 10.8], "HSE06-D3(BJ)": [10.0, 11.4, 12.4]}}}, "fastest_reaction_by_r²SCAN+rVV10_at_250_C": {"equation": "O–H* + Ru(tmm)(CO)₃ → O–Ru(CO)₃(tmm·H)*", "doubts": ["Some of these results are doubtful; see the notes after them."], "sort": "addition of the face's O–H to its tmm ligand and its Ru", "lengths_at_its_top_Å": {"O–H, parting": 1.34, "H–C, forming": 1.38, "Ru–O, forming": 3.14}, "bader_charge_of_the_gas's_atoms_at_its_end_e": 0.81, "barrier_eV": {"r²SCAN+rVV10": 0.82, "rev-vdW-DF2": 0.84, "optB88-vdW": 0.91, "HSE06-D3(BJ)": 0.7, "spread": "0.21 eV (26%)"}, "top_eV": {"r²SCAN+rVV10": 0.05, "rev-vdW-DF2": 0.18, "optB88-vdW": 0.0, "HSE06-D3(BJ)": -0.02, "ωB97M-V": 0.07, "spread": "0.20 eV"}, "reaction_energy_eV": {"r²SCAN+rVV10": -1.53, "rev-vdW-DF2": -1.27, "optB88-vdW": -1.55, "HSE06-D3(BJ)": -1.53, "ωB97M-V": -1.63, "spread": "0.36 eV (24%)"}, "vibrations": "calculated", "log10_prefactor_per_second_at_250_C": 12.9, "notes_on_the_results": {"doubts": ["Its reaction energy is that of a lower form of the product, to which no way was calculated."]}}, "log10_rate_of_the_fastest_reaction_per_site_per_second": {"r²SCAN+rVV10": [-1.0, -1.0, -2.3], "rev-vdW-DF2": [-2.5, -2.8, -4.4], "optB88-vdW": [-0.3, -0.5, -2.2], "HSE06-D3(BJ)": [-0.2, -0.5, -2.3], "spread": [2.3, 2.3, 2.2]}, "other_reactions": [{"equation": "Ru(tmm)(CO)₃ → C₇H₅O₃Ru* + H*, by C–H scission", "r²SCAN+rVV10": {"reaction_energy_eV": -1.22}, "notes_on_the_results": {"doubts": ["No path was found."]}}, {"equation": "Ru(tmm)(CO)₃ → Ru(tmm)(CO)₂* + CO", "doubts": ["Its top is the highest structure on the lowest way through all that DFT's search calculated, and may be no true saddle."], "r²SCAN+rVV10": {"top_eV": 0.79, "reaction_energy_with_the_by_product_in_the_gas_eV": 0.41}}], "notes_on_the_results": {"doubts": ["D3's coefficients for Mo switch near these structures, by a step of about 0.18 eV for each such atom, so HSE06-D3(BJ)'s values are less sure."]}}, "SiO₂": {"cell": "1.45 nm², 101 atoms before the gas, 1×1 k-points and 540 eV", "whole_molecule": {"held_by": "1 hydrogen bond between its O and the face's H", "shortest_distances_Å": {"its O to the face's H": 2.04}, "bader_charge_of_the_bound_molecule_e": 0.04, "binding_energy_eV": {"rev-vdW-DF2": -0.73, "optB88-vdW": -1.06, "HSE06-D3(BJ)": -0.93, "ωB97M-V": -0.89}, "vibrations": "calculated", "desorption": {"log10_prefactor_per_second_at_250_C": 17.6, "log10_rate_constant_per_second": {"r²SCAN+rVV10": [8.8, 10.5, 11.6], "rev-vdW-DF2": [10.3, 11.7, 12.7], "optB88-vdW": [6.3, 8.5, 9.9], "HSE06-D3(BJ)": [7.9, 9.8, 11.0], "ωB97M-V": [8.4, 10.2, 11.4], "spread": [4.0, 3.2, 2.8]}}}, "fastest_reaction_by_r²SCAN+rVV10_at_250_C": {"equation": "O–H* + Ru(tmm)(CO)₃ → O–Ru(CO)₃(tmm·H)*", "doubts": ["Some of these results are doubtful; see the notes after them."], "sort": "addition of the face's O–H to its tmm ligand and its Ru", "lengths_at_its_top_Å": {"O–H, parting": 1.51, "H–C, forming": 1.3, "Ru–O, forming": 3.41}, "bader_charge_of_the_gas's_atoms_at_its_end_e": 0.73, "barrier_eV": {"r²SCAN+rVV10": 1.03, "rev-vdW-DF2": 0.96, "optB88-vdW": 0.96, "HSE06-D3(BJ)": 1.05, "ωB97M-V": 1.02, "spread": "0.09 eV (9%)"}, "top_eV": {"r²SCAN+rVV10": 0.17, "rev-vdW-DF2": 0.24, "optB88-vdW": -0.1, "HSE06-D3(BJ)": 0.12, "ωB97M-V": 0.13, "spread": "0.34 eV (200%)"}, "reaction_energy_eV": {"r²SCAN+rVV10": -1.23, "rev-vdW-DF2": -1.05, "optB88-vdW": -1.39, "HSE06-D3(BJ)": -1.19, "ωB97M-V": -1.33, "spread": "0.34 eV (28%)"}, "vibrations": "calculated", "log10_prefactor_per_second_at_250_C": 12.0, "notes_on_the_results": {"doubts": ["By r²SCAN+rVV10 at 250 °C its product mostly falls back, so its rate rests on the assumed further step, and would be higher if that is quicker.", "Its reaction energy is that of a lower form of the product, to which no way was calculated."]}}, "log10_rate_of_the_fastest_reaction_per_site_per_second": {"r²SCAN+rVV10": [-3.4, -3.8, -5.5], "rev-vdW-DF2": [-4.3, -5.5, -6.9], "optB88-vdW": [-0.3, -2.2, -4.2], "HSE06-D3(BJ)": [-2.8, -4.1, -5.8], "ωB97M-V": [-3.0, -3.0]}, "other_reactions": [{"equation": "Ru(tmm)(CO)₃ → Ru(tmm)(CO)₂* + CO", "doubts": ["Some of these results are doubtful; see the notes after them."], "r²SCAN+rVV10": {"top_eV": 1.03, "reaction_energy_with_the_by_product_in_the_gas_eV": 0.93}, "notes_on_the_results": {"doubts": ["Its saddle is very loose, or another motion's."]}}]}}, "co_reactant_on_the_clean_surface": {"oxidised Mo": {"cell": "1.46 nm², 105 atoms before the gas, 1×1 k-points and 540 eV", "doubts": ["Some of these results are doubtful; see the notes after them."], "whole_molecule": {"held_by": "no bond or hydrogen bond, going by distances", "shortest_distances_Å": {"its H to the face's H": 2.06}, "bader_charge_of_the_bound_molecule_e": 0.01, "binding_energy_eV": {"r²SCAN+rVV10": -0.12, "rev-vdW-DF2": -0.12, "optB88-vdW": -0.14, "HSE06-D3(BJ)": -0.16, "ωB97M-V": -0.12, "spread": "0.04 eV (33%)"}, "vibrations": "calculated", "desorption": {"log10_rate_constant_per_second": {"r²SCAN+rVV10": ["at once", "at once", "at once"], "rev-vdW-DF2": ["at once", "at once", "at once"], "optB88-vdW": [12.8, 12.9, 13.0], "HSE06-D3(BJ)": [12.6, 12.7, 12.8], "ωB97M-V": ["at once", "at once", 13.1]}}}, "fastest_reaction_by_r²SCAN+rVV10_at_250_C": {"equation": "OH* + H₂ → H* + H₂O", "doubts": ["Its top is the highest structure on the lowest way through all that DFT's search calculated, and may be no true saddle.", "Some of these results are doubtful; see the notes after them."], "sort": "condensation of its H–H with the face's O–H group", "lengths_at_its_top_Å": {"H–H, parting": 1.04, "H–O, forming": 1.22, "Mo–H, forming": 2.0}, "barrier_eV": {"r²SCAN+rVV10": 1.15, "rev-vdW-DF2": 1.14, "optB88-vdW": 1.17, "HSE06-D3(BJ)": 1.1, "ωB97M-V": 1.41, "spread": "0.31 eV (27%)"}, "top_eV": {"r²SCAN+rVV10": 1.03, "rev-vdW-DF2": 1.02, "optB88-vdW": 1.03, "HSE06-D3(BJ)": 0.94, "ωB97M-V": 1.29, "spread": "0.35 eV (34%)"}, "reaction_energy_with_the_by_product_in_the_gas_eV": {"r²SCAN+rVV10": 1.98, "rev-vdW-DF2": 1.87, "optB88-vdW": 1.92, "HSE06-D3(BJ)": 1.58, "ωB97M-V": 1.69, "spread": "0.40 eV (20%)"}, "desorption_barrier_of_the_by_product_eV": {"r²SCAN+rVV10": 1.81, "rev-vdW-DF2": 1.64, "optB88-vdW": 1.67, "HSE06-D3(BJ)": 1.67, "ωB97M-V": 1.6, "spread": "0.21 eV (12%)"}, "vibrations": "calculated", "log10_prefactor_per_second_at_250_C": 10.7, "notes_on_the_results": {"doubts": ["An approximate top stands in for its transition state, so its rate is rough."]}}, "log10_rate_of_the_fastest_reaction_per_site_per_second": {"rev-vdW-DF2": [-14.7, -11.6, -8.6], "optB88-vdW": [-15.0, -12.1, -9.0], "HSE06-D3(BJ)": [-11.1, -8.8, -6.3], "ωB97M-V": [-13.1, -10.0, -7.5]}, "other_reactions": [{"equation": "H₂ → H* + H*", "doubts": ["Some of these results are doubtful; see the notes after them."], "r²SCAN+rVV10": {"top_eV": 1.52, "reaction_energy_eV": 1.02}, "notes_on_the_results": {"doubts": ["At 250 °C its product mostly falls back.", "Its reaction energy is that of a lower form of the product, to which no way was calculated."]}}], "notes_on_the_results": {"doubts": ["D3's coefficients for Mo switch near these structures, by a step of about 0.18 eV for each such atom, so HSE06-D3(BJ)'s values are less sure."]}}}, "comparison": {"about": "These are calculated steps on ideal slabs, and no forecast of whether or where a film grows, even where the methods agree. A rule that we built on such steps called 22 of 50 published cases of selective deposition rightly (44%), where always saying “no selectivity” gets 25. What follows comes from the same states as the rates above. The precursor's uptake is how often an empty site gains it for at least a second. Where the bound molecule stays that long, every collision is assumed to count, less any that a calculated saddle before that state turns back. Otherwise it's the collisions times the chance of its likeliest reaction that leaves its central atom there. It has a range where a product can fall back or carry that atom off, or where the whole molecule, if it ignored its neighbours, would fill most sites but leaves within a second, as the further step that uses that state up takes a second or no time. Where r²SCAN+rVV10 has a by-product leave within that second, its calculated exit is the further step, and gives no range.", "log10_of_the_precursor's_uptake_on_oxidised Mo_over_that_on_SiO₂": {"r²SCAN+rVV10": [2.4, 2.9, "0.5 to 4.7"], "rev-vdW-DF2": [1.7, "0.9 to 2.7", "-1.0 to 5.1"], "optB88-vdW": [-0.1, "0.0 to 1.7", "-1.5 to 3.8"], "HSE06-D3(BJ)": [2.7, "2.1 to 3.6", "0.1 to 5.5"], "spread": [2.8, 2.9, 2.0]}, "at_250_C": "By r²SCAN+rVV10, on oxidised Mo the precursor is taken up by reacting (O–H* + Ru(tmm)(CO)₃ → O–Ru(CO)₃(tmm·H)*), at about 10^-1 s⁻¹. On oxidised Mo a reaction whose path wasn't found could be faster. On SiO₂ the precursor is taken up by reacting (O–H* + Ru(tmm)(CO)₃ → O–Ru(CO)₃(tmm·H)*), at about 10^-4 s⁻¹. Its calculated uptake is at least tenfold faster on oxidised Mo by r²SCAN+rVV10 and HSE06-D3(BJ), but left undecided between the two by rev-vdW-DF2 and optB88-vdW."}, "run_times": {"about": "Measured hours of all the calculations that this pair draws on, most of which other records share. A card is a GPU.", "programs": ["dft", "dft", "PET-MAD-S 1.6.0", "dft-python", "simple-dftd3 1.7"], "r²SCAN+rVV10": {"core_hours": 1405.6, "card_hours": 0.11}, "rev-vdW-DF2": {"core_hours": 32.18}, "optB88-vdW": {"core_hours": 33.74}, "HSE06-D3(BJ)": {"core_hours": 188.95, "card_hours": 0.2}, "ωB97M-V": {"core_hours": 161.46, "card_hours": 0.46}, "searches, and other runs": {"core_hours": 459.68, "card_hours": 0.43}}}